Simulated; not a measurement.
{"material": "amorphous Ti₀.₇Hf₀.₃O₂ on Si", "family": "amorphous insulators on silicon, germanium and other cubic channels", "design": {"channel": "Si", "host": "Ti", "guest": "Hf", "share": 0.3, "nitrogen": 0}, "what": "one cell of amorphous Ti₀.₇Hf₀.₃O₂", "formula": "Hf10Ti24O68", "method": "Quenched from the melt with the learned potential PET-MAD, which also gave the vibrations, and relaxed with its cell in r²SCAN (our DFT code). The gap with vibrations is from one snapshot, so its difference from the gap at rest is noisy. A gap is at Γ. It passes over one filled level for every 20 anions, and up to as many empty ones that are spread over fewer than ten atoms. The number of empty levels that are passed over is 3 in r²SCAN, 2 in HSE06, and in dielectric-dependent PBE0 2 at rest and 3 in the snapshot. So those four gaps may not all end on the same level. With 2 empty levels passed over in each, and the same filled ones, the gaps would be 3.44, 4.65, 5.24 and 5.13 eV. Our DFT code is version 0.2.0, and VASP is version 6.6.1, in our patched build r10. PET-MAD gives forces in two ways, as the gradient of its energy and by a quicker direct prediction, which needn't agree with it. This cell was quenched with the gradient, and the glasses in the method's own check against measurements with the direct forces. The optical permittivity is from r²SCAN in VASP.", "check_against_measurements": {"summary": "This method failed its check, against internal photoemission from one group on 12 channels and photoemission from seven groups on silicon. Between channels, a change in the insulator's conduction edge over the channel's valence edge was 0.68 eV off (root mean square), where 0.5 was allowed and predicting no change gives 0.70. A change of insulator was 0.69 eV off for electrons, against 0.64, and 0.87 for holes, against 0.92. Without silica, both were about twice as far off as predicting no change. Against internal photoemission, the conduction edges of insulators other than silica lay 0.5 eV too low on silicon, on average, and 0.5 eV too high on germanium. Barriers for holes were 0.7 eV too high on average, and Al₂O₃'s and HfO₂'s on silicon 0.9 to 2.3 eV too high. Nine of the alloy channels weren't compared, SiGe among them. The channel's gap, which the barrier for electrons subtracts, is unchecked, as are the density, the permittivity and the bonds.", "properties": {}}, "caveats": ["By our own rule, a cell is partly crystallised if its cations' strongest Bragg peak is over half a perfect crystal's. Glassy ones have 0.15 to 0.4 of it, and some lie between.", "The hybrid's gaps of these glasses can miss those of real films by about 2 eV either way. Silica's is 9.9 eV against a measured 8.9 (Afanas'ev and Stesmans, 2000)."], "quench_ps": 13.8, "partly_crystallised": false, "density_g_cm3": 4.709, "optical_permittivity_zz": 4.317, "gap_ev": {"r2scan": 3.543, "hse06": 4.654, "dielectric_dependent_pbe0": 5.244, "dielectric_dependent_pbe0_with_vibrations": 5.174}, "cations": {"Hf": {"anions_around": 6.1, "median_bond_angstrom": 2.093}, "Ti": {"anions_around": 5.333, "median_bond_angstrom": 1.898}}, "largest_force_left_ev_angstrom": 0.039, "structure_from_learned_potential": {"lattice_angstrom": [[11.231, 0.0, 0.0], [0.0, 11.231, 0.0], [0.0, 0.0, 11.231]], "sites_fractional": [["O", 0.6085, 0.8062, 0.0307], ["Hf", 0.1324, 0.6083, 0.3851], ["Ti", 0.55, 0.8763, 0.6646], ["O", 0.153, 0.5462, 0.8304], ["Hf", 0.8985, 0.8927, 0.3844], ["O", 0.0468, 0.6718, 0.218], ["O", 0.537, 0.663, 0.3695], ["Hf", 0.7893, 0.1578, 0.9608], ["O", 0.8804, 0.6217, 0.6537], ["O", 0.0914, 0.1054, 0.7484], ["Ti", 0.0621, 0.1008, 0.9121], ["O", 0.4984, 0.8919, 0.8145], ["O", 0.7204, 0.2871, 0.8486], ["O", 0.4591, 0.0303, 0.0304], ["O", 0.8612, 0.2065, 0.3767], ["Ti", 0.572, 0.9522, 0.9518], ["O", 0.5262, 0.6049, 0.8736], ["O", 0.4125, 0.2723, 0.9337], ["Ti", 0.7631, 0.4475, 0.829], ["O", 0.1735, 0.767, 0.99], ["O", 0.226, 0.1051, 0.9573], ["Ti", 0.9306, 0.617, 0.1216], ["O", 0.2807, 0.7349, 0.4123], ["O", 0.2005, 0.8882, 0.2409], ["O", 0.9167, 0.4326, 0.8099], ["O", 0.0143, 0.5513, 0.0007], ["O", 0.2852, 0.2538, 0.6264], ["O", 0.3787, 0.6631, 0.6435], ["O", 0.7727, 0.2576, 0.1055], ["O", 0.0163, 0.2009, 0.5387], ["Ti", 0.9624, 0.4933, 0.5856], ["Ti", 0.5133, 0.5722, 0.7183], ["Ti", 0.353, 0.1547, 0.0295], ["O", 0.1818, 0.7372, 0.746], ["O", 0.9068, 0.8601, 0.5793], ["O", 0.9733, 0.2353, 0.9494], ["O", 0.5786, 0.563, 0.1479], ["Ti", 0.8563, 0.9167, 0.7648], ["O", 0.0508, 0.7844, 0.4199], ["Ti", 0.1761, 0.3372, 0.2132], ["O", 0.4906, 0.2764, 0.702], ["O", 0.7124, 0.8758, 0.6657], ["O", 0.1025, 0.6295, 0.577], ["O", 0.4057, 0.2922, 0.4187], ["O", 0.7457, 0.5459, 0.956], ["Ti", 0.0386, 0.1766, 0.3728], ["Hf", 0.0796, 0.8504, 0.1229], ["O", 0.8312, 0.3731, 0.5765], ["O", 0.0777, 0.3984, 0.6464], ["Ti", 0.1304, 0.2395, 0.6674], ["Hf", 0.6879, 0.6006, 0.2953], ["O", 0.0407, 0.0168, 0.3729], ["Ti", 0.3557, 0.3109, 0.7883], ["Ti", 0.6191, 0.6338, 0.0163], ["O", 0.6642, 0.2306, 0.5216], ["Ti", 0.229, 0.5909, 0.6844], ["O", 0.1945, 0.4805, 0.2738], ["O", 0.6833, 0.4041, 0.3412], ["Ti", 0.3687, 0.3858, 0.5408], ["Ti", 0.0669, 0.7979, 0.6192], ["O", 0.8962, 0.0405, 0.8666], ["O", 0.5168, 0.0979, 0.337], ["O", 0.1884, 0.3017, 0.8207], ["O", 0.266, 0.5012, 0.5066], ["Ti", 0.4324, 0.7114, 0.4812], ["Hf", 0.7655, 0.7219, 0.569], ["O", 0.7274, 0.5633, 0.4808], ["O", 0.4735, 0.8606, 0.5135], ["Hf", 0.6346, 0.1787, 0.7145], ["O", 0.0129, 0.2879, 0.2358], ["Ti", 0.3584, 0.1582, 0.3403], ["Hf", 0.8307, 0.3312, 0.2464], ["O", 0.9902, 0.5044, 0.4297], ["Hf", 0.0677, 0.4014, 0.9138], ["Ti", 0.8477, 0.2135, 0.5442], ["Ti", 0.6164, 0.0761, 0.457], ["O", 0.1657, 0.3597, 0.0569], ["O", 0.9473, 0.7577, 0.014], ["O", 0.657, 0.4788, 0.7051], ["O", 0.3198, 0.2118, 0.1833], ["Ti", 0.201, 0.8962, 0.4028], ["O", 0.7199, 0.0144, 0.0532], ["O", 0.7748, 0.8451, 0.879], ["Ti", 0.6651, 0.4193, 0.5077], ["O", 0.1682, 0.904, 0.574], ["O", 0.3619, 0.4655, 0.7308], ["O", 0.7503, 0.0, 0.4213], ["O", 0.5116, 0.4722, 0.54], ["Hf", 0.7947, 0.8524, 0.0608], ["O", 0.5902, 0.6999, 0.6318], ["O", 0.1889, 0.231, 0.3599], ["O", 0.2976, 0.0276, 0.4105], ["O", 0.6431, 0.0772, 0.8581], ["O", 0.7654, 0.6951, 0.1469], ["O", 0.0424, 0.9958, 0.0355], ["O", 0.9916, 0.8214, 0.7831], ["Ti", 0.0811, 0.6995, 0.8875], ["O", 0.9078, 0.8884, 0.2057], ["O", 0.8062, 0.119, 0.6648], ["O", 0.8517, 0.5047, 0.2158], ["O", 0.5591, 0.0432, 0.6135], ["O", 0.7841, 0.7507, 0.3893]]}, "structure_after_r2scan": {"lattice_angstrom": [[11.244, 0.199, -0.062], [0.199, 11.296, -0.0], [-0.062, -0.0, 11.17]], "sites_fractional": [["O", 0.6114, 0.8112, 0.0265], ["Hf", 0.134, 0.6044, 0.3891], ["Ti", 0.5481, 0.8853, 0.6599], ["O", 0.1441, 0.5412, 0.8261], ["Hf", 0.9007, 0.8908, 0.3838], ["O", 0.0468, 0.6662, 0.2191], ["O", 0.5426, 0.6741, 0.3714], ["Hf", 0.7865, 0.1594, 0.9604], ["O", 0.8782, 0.6231, 0.6584], ["O", 0.0925, 0.108, 0.751], ["Ti", 0.0602, 0.0966, 0.9134], ["O", 0.4998, 0.9011, 0.8104], ["O", 0.7188, 0.2902, 0.8462], ["O", 0.4572, 0.03, 0.0316], ["O", 0.8607, 0.2081, 0.3761], ["Ti", 0.5737, 0.9579, 0.949], ["O", 0.5297, 0.6115, 0.8736], ["O", 0.4169, 0.2642, 0.9298], ["Ti", 0.7607, 0.4493, 0.8305], ["O", 0.1736, 0.75, 0.9926], ["O", 0.2223, 0.1099, 0.9625], ["Ti", 0.9301, 0.6141, 0.1221], ["O", 0.2807, 0.7272, 0.4168], ["O", 0.1999, 0.8779, 0.2421], ["O", 0.9129, 0.429, 0.8106], ["O", 0.012, 0.5453, 0.0018], ["O", 0.2876, 0.2521, 0.6287], ["O", 0.3772, 0.6596, 0.6436], ["O", 0.7721, 0.2586, 0.1063], ["O", 0.0176, 0.1956, 0.538], ["Ti", 0.9595, 0.4954, 0.5848], ["Ti", 0.5129, 0.5767, 0.719], ["Ti", 0.3516, 0.156, 0.0307], ["O", 0.1817, 0.7333, 0.748], ["O", 0.906, 0.8582, 0.5783], ["O", 0.9731, 0.2335, 0.9521], ["O", 0.5813, 0.5718, 0.1489], ["Ti", 0.8547, 0.9198, 0.762], ["O", 0.0532, 0.782, 0.421], ["Ti", 0.1759, 0.3332, 0.2161], ["O", 0.4894, 0.2867, 0.6888], ["O", 0.7108, 0.8788, 0.6604], ["O", 0.0993, 0.6272, 0.5798], ["O", 0.4063, 0.2855, 0.4205], ["O", 0.7495, 0.5468, 0.9601], ["Ti", 0.0386, 0.1727, 0.3718], ["Hf", 0.081, 0.8403, 0.1225], ["O", 0.8327, 0.375, 0.5747], ["O", 0.0715, 0.3919, 0.6438], ["Ti", 0.1326, 0.238, 0.6669], ["Hf", 0.6916, 0.6068, 0.2956], ["O", 0.0397, 0.014, 0.3704], ["Ti", 0.3557, 0.3132, 0.7884], ["Ti", 0.6218, 0.6396, 0.0168], ["O", 0.665, 0.2394, 0.5193], ["Ti", 0.23, 0.5867, 0.6859], ["O", 0.1964, 0.4733, 0.2792], ["O", 0.6843, 0.4108, 0.3402], ["Ti", 0.3775, 0.3789, 0.5439], ["Ti", 0.0672, 0.7967, 0.6199], ["O", 0.8941, 0.0423, 0.866], ["O", 0.5161, 0.092, 0.3354], ["O", 0.1916, 0.3039, 0.8192], ["O", 0.2635, 0.493, 0.5188], ["Ti", 0.4354, 0.7115, 0.4855], ["Hf", 0.7644, 0.7244, 0.5688], ["O", 0.7301, 0.5669, 0.4812], ["O", 0.4566, 0.8623, 0.5208], ["Hf", 0.6338, 0.1853, 0.7119], ["O", 0.0122, 0.2887, 0.2374], ["Ti", 0.3574, 0.1511, 0.3425], ["Hf", 0.8304, 0.3337, 0.2461], ["O", 0.9895, 0.5084, 0.429], ["Hf", 0.0659, 0.3969, 0.9145], ["Ti", 0.8504, 0.2159, 0.5445], ["Ti", 0.6226, 0.087, 0.453], ["O", 0.1674, 0.355, 0.058], ["O", 0.9465, 0.7537, 0.0113], ["O", 0.6574, 0.481, 0.7015], ["O", 0.3214, 0.2106, 0.1867], ["Ti", 0.203, 0.89, 0.4037], ["O", 0.72, 0.0165, 0.0505], ["O", 0.7727, 0.8519, 0.8757], ["Ti", 0.6661, 0.4253, 0.5068], ["O", 0.1637, 0.9035, 0.5746], ["O", 0.3653, 0.4696, 0.7435], ["O", 0.7547, 0.0038, 0.4198], ["O", 0.5097, 0.4777, 0.5357], ["Hf", 0.7961, 0.853, 0.0591], ["O", 0.5876, 0.705, 0.6312], ["O", 0.1881, 0.2249, 0.3616], ["O", 0.2968, 0.0204, 0.4068], ["O", 0.6384, 0.0854, 0.8568], ["O", 0.7666, 0.6981, 0.1467], ["O", 0.0472, 0.9847, 0.0306], ["O", 0.9906, 0.8221, 0.7836], ["Ti", 0.0779, 0.6941, 0.8867], ["O", 0.9103, 0.8856, 0.2037], ["O", 0.8037, 0.1204, 0.6622], ["O", 0.8519, 0.5053, 0.2161], ["O", 0.5619, 0.0511, 0.6059], ["O", 0.7869, 0.7532, 0.3891]]}, "run_times": ["r²SCAN and HSE06 on the channel's crystal in our DFT code (8 atoms): 26 s on 16 vCPUs (Intel Xeon).", "melt and quench of the insulator on the channel with PET-MAD, 10 runs (215 atoms): 969 to 2,404 s each on 16 vCPUs (AMD EPYC).", "r²SCAN relaxation of the stack in our DFT code, 10 runs (215 atoms): 167 to 380 s each on 16 vCPUs (AMD EPYC, Intel Xeon).", "melt, quench and vibrations of the glass with PET-MAD, on its energy's gradient, 6 runs (102 atoms): 4,078 to 4,319 s each on 4 vCPUs (AMD EPYC).", "r²SCAN relaxation of the glass in our DFT code, 6 runs (102 atoms): 180 to 432 s each on 16 vCPUs (AMD EPYC).", "levels of the glass in our DFT code, once with HSE06 and twice with dielectric-dependent PBE0, 6 runs (102 atoms): 377 to 1,117 s each on 16 vCPUs (AMD EPYC, Intel Xeon)."]}